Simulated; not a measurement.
{"material": "amorphous Al₇₇Hf₁₄La₉ oxide", "family": "amorphous high-κ oxides", "design": {"base": "Al", "second": "La", "second_percent": 9, "third": "Hf", "third_percent": 14, "fourth": null, "fourth_percent": 0, "nitrogen": 0}, "nominal_atomic_percent": {"Al": 29.96, "Hf": 5.45, "La": 3.5, "O": 61.09}, "method": "One cell of this glass, which learned potentials quenched from the melt and DFT then relaxed. One cell's values scatter about the glass's. Springs kept the hot anions from pairing. So fast a quench leaves more disorder than a real glass has, and the composition may really crystallise or unmix. VASP then calculated the cells in r²SCAN+rVV10 at one k-point, without spin. A cell counts as relaxed if no force is over 0.15 eV/Å. A learned potential proposes how the ions follow a strain or a field, and directions in which it slides are pinned. That can leave one cell's modulus a fifth too high. The moduli are Voigt's averages, an upper bound. Neighbours are counted within 1.32 times the cation's usual distance to its three nearest anions, and their means are over the cations. The mean bond length averages each kind of bond's median. The formation energy is from the elements' crystals and molecules, whose runs had their own cutoff and k-meshes, with no correction. The electrons' responses are plain r²SCAN's. The spectrum is of independent electrons on a finer mesh, with the empty bands raised by HSE06's shift. Tauc's line is fitted where α is 30,000 to 200,000 per cm, and no gap is given where it ends well below the cells' lowest transitions. The index is at 633 nm, from ε∞ in a finite field, with that spectrum's dispersion.", "check_against_measurements": {"summary": "Against measurements on dense films and bulk glasses of oxides and oxynitrides, this method's mean error, and its root-mean-square error in a change, were: density 1% low and 5% (45 cases); Young's modulus 18% low and 21% (29 cases); index 1% high and 3% (34 cases); dielectric constant κ 3% low and 37% (76 cases); Tauc gap 13% low and 23% (31 cases, and 1 with no value). Over amorphous materials of all sorts, they were 1% high and 2% for 50 bond lengths, and 1% high and 13% for 53 coordination numbers. No formation energy or thermal conductivity was compared.", "properties": {"density": {"bar": "met", "least_change_taken_as_resolved": "12%"}, "Young's modulus": {"bar": "missed, with an error in a change of 21% (23% among films), against a bar of 11% and 64% for predicting no change", "least_change_taken_as_resolved": "26%"}, "refractive index": {"bar": "missed, with an error in a change of 4.1% among films, against a bar of 3.5% and 19% for predicting no change", "least_change_taken_as_resolved": "7%"}, "dielectric constant κ": {"bar": "missed, with an error in a change of 37% (45% among films), against a bar of 15% and 90% for predicting no change", "least_change_taken_as_resolved": "57%"}, "Tauc gap": {"bar": "missed, with an error in a change of 23%, against a bar of 9% and 39% for predicting no change", "least_change_taken_as_resolved": "26%"}, "mean bond length": {"bar": "missed, with an error in a change of 2.7% among films, against a bar of 2% and 22% for predicting no change", "least_change_taken_as_resolved": "4%"}, "mean coordination number": {"bar": "missed, with an error in a change of 13% (15% among films), against a bar of 10% and 69% for predicting no change", "least_change_taken_as_resolved": "17%"}}}, "atoms_in_the_cell": {"Al": 30, "Hf": 5, "La": 4, "O": 61}, "density_g_per_cm3": 4.57, "youngs_modulus_gpa": 128.03, "mean_coordination": 5.026, "mean_bond_length_angstrom": 1.971, "formation_energy_ev_per_atom": -3.345, "static_dielectric_constant": 12.382, "refractive_index": 1.786, "tauc_gap_ev": 6.017, "bulk_modulus_gpa": 117.097, "shear_modulus_gpa": 48.578, "electronic_dielectric_constant": 3.131, "hse06_gap_between_levels_at_gamma_ev": 5.481, "failures": [], "structure_from_the_learned_potential": {"cubic_cell_side_angstrom": 10.559, "positions_angstrom": {"Al": [[0.346, 8.432, 1.178], [8.937, 3.477, 0.35], [0.042, 5.87, 2.198], [5.825, 2.434, 10.41], [6.443, 8.608, 7.591], [10.151, 1.285, 1.559], [3.457, 4.312, 5.559], [6.917, 7.686, 10.551], [6.091, 10.165, 1.445], [5.459, 6.122, 2.284], [3.405, 8.254, 2.561], [1.406, 6.134, 7.664], [9.528, 3.736, 4.518], [0.113, 7.763, 4.152], [2.961, 2.617, 0.617], [6.594, 0.826, 6.01], [2.658, 8.938, 8.489], [5.439, 0.052, 9.103], [0.715, 3.308, 9.423], [4.435, 9.032, 5.618], [2.167, 6.449, 4.973], [6.783, 5.161, 9.55], [6.478, 3.981, 4.529], [10.268, 9.898, 9.625], [3.121, 10.102, 0.674], [1.507, 3.438, 2.981], [9.099, 9.829, 6.972], [7.822, 1.699, 2.952], [1.774, 9.403, 5.454], [5.544, 6.336, 5.027]], "Hf": [[10.024, 6.172, 9.854], [5.578, 3.425, 7.486], [0.037, 0.702, 4.551], [9.045, 3.184, 7.378], [8.528, 6.339, 6.571]], "La": [[3.237, 5.607, 10.482], [4.077, 1.342, 3.734], [7.756, 8.842, 3.714], [2.264, 1.36, 7.541]], "O": [[7.251, 5.663, 5.118], [1.253, 5.048, 9.151], [1.338, 9.959, 8.97], [7.185, 8.814, 1.31], [2.92, 1.081, 1.401], [1.277, 7.693, 5.793], [6.025, 6.222, 0.565], [0.194, 10.112, 6.337], [5.5, 7.754, 6.297], [3.782, 9.955, 9.547], [5.142, 4.782, 8.916], [0.03, 4.393, 3.316], [6.067, 8.624, 9.303], [3.796, 6.08, 4.749], [0.662, 9.394, 3.928], [1.242, 6.533, 3.507], [2.535, 7.215, 8.562], [9.522, 4.645, 6.018], [9.081, 10.511, 8.558], [5.257, 4.638, 5.845], [4.474, 9.521, 1.762], [10.058, 8.197, 10.132], [3.813, 6.689, 1.924], [9.405, 5.091, 1.031], [5.154, 1.878, 8.81], [7.949, 6.554, 9.619], [2.021, 5.211, 6.282], [3.267, 8.748, 4.287], [9.849, 7.641, 2.466], [5.399, 10.327, 5.02], [7.314, 2.185, 7.145], [8.514, 2.139, 1.437], [0.297, 2.454, 7.918], [10.543, 2.502, 0.271], [5.99, 10.315, 7.444], [10.227, 6.513, 7.793], [10.444, 10.265, 0.824], [8.121, 10.502, 5.627], [7.445, 4.77, 7.742], [5.654, 4.669, 3.178], [3.131, 9.43, 6.82], [7.98, 3.235, 3.851], [6.415, 0.697, 2.761], [5.909, 2.284, 5.065], [2.122, 3.945, 1.437], [5.902, 7.368, 3.531], [2.124, 0.66, 5.094], [9.103, 0.47, 3.158], [0.917, 6.569, 0.791], [6.125, 0.655, 0.076], [7.186, 3.571, 10.297], [9.872, 2.303, 5.496], [9.485, 4.076, 9.235], [2.385, 2.665, 9.544], [8.093, 8.285, 7.21], [2.108, 8.842, 1.402], [9.196, 7.491, 5.015], [4.597, 3.166, 0.787], [0.688, 1.851, 2.919], [2.799, 3.407, 4.164], [3.697, 2.99, 6.767]]}}, "structure_relaxed_by_dft": {"cubic_cell_side_angstrom": 10.552, "positions_angstrom": {"Al": [[0.339, 8.429, 1.178], [8.92, 3.485, 0.354], [0.047, 5.863, 2.191], [5.825, 2.434, 10.405], [6.44, 8.611, 7.587], [10.117, 1.29, 1.569], [3.463, 4.289, 5.551], [6.934, 7.69, 10.534], [6.086, 10.154, 1.444], [5.463, 6.12, 2.273], [3.4, 8.247, 2.554], [1.406, 6.13, 7.649], [9.536, 3.748, 4.537], [0.113, 7.738, 4.154], [2.96, 2.617, 0.619], [6.594, 0.822, 5.988], [2.652, 8.93, 8.484], [5.439, 0.051, 9.097], [0.702, 3.309, 9.426], [4.424, 9.009, 5.613], [2.175, 6.432, 4.965], [6.773, 5.171, 9.545], [6.481, 3.966, 4.518], [10.244, 9.902, 9.629], [3.11, 10.096, 0.671], [1.506, 3.431, 2.982], [9.099, 9.833, 6.973], [7.799, 1.706, 2.964], [1.76, 9.392, 5.454], [5.552, 6.321, 5.03]], "Hf": [[10.021, 6.174, 9.845], [5.58, 3.427, 7.494], [0.019, 0.698, 4.55], [9.035, 3.178, 7.378], [8.514, 6.33, 6.593]], "La": [[3.248, 5.576, 10.457], [4.067, 1.289, 3.744], [7.766, 8.812, 3.709], [2.238, 1.358, 7.528]], "O": [[7.251, 5.648, 5.128], [1.248, 5.043, 9.14], [1.33, 9.944, 8.984], [7.187, 8.804, 1.315], [2.936, 1.087, 1.408], [1.279, 7.673, 5.785], [6.054, 6.217, 0.559], [0.203, 10.108, 6.35], [5.498, 7.741, 6.304], [3.779, 9.943, 9.541], [5.133, 4.809, 8.902], [0.038, 4.399, 3.323], [6.081, 8.649, 9.304], [3.806, 6.071, 4.749], [0.63, 9.381, 3.942], [1.26, 6.531, 3.491], [2.532, 7.207, 8.555], [9.525, 4.65, 6.038], [9.057, 10.522, 8.558], [5.261, 4.611, 5.834], [4.466, 9.515, 1.758], [10.026, 8.203, 10.128], [3.826, 6.697, 1.892], [9.396, 5.097, 1.029], [5.156, 1.879, 8.805], [7.943, 6.562, 9.571], [2.029, 5.197, 6.276], [3.258, 8.752, 4.276], [9.838, 7.628, 2.468], [5.408, 10.293, 5.019], [7.295, 2.189, 7.11], [8.482, 2.159, 1.447], [0.282, 2.445, 7.931], [10.516, 2.503, 0.278], [5.994, 10.319, 7.435], [10.225, 6.519, 7.783], [10.428, 10.265, 0.833], [8.144, 10.509, 5.611], [7.437, 4.757, 7.741], [5.671, 4.668, 3.164], [3.122, 9.414, 6.814], [7.996, 3.231, 3.873], [6.405, 0.689, 2.759], [5.914, 2.258, 5.014], [2.109, 3.942, 1.435], [5.9, 7.358, 3.533], [2.117, 0.65, 5.087], [9.092, 0.481, 3.143], [0.912, 6.577, 0.782], [6.117, 0.658, 0.08], [7.179, 3.572, 10.271], [9.882, 2.31, 5.507], [9.479, 4.089, 9.228], [2.371, 2.666, 9.545], [8.091, 8.297, 7.194], [2.096, 8.849, 1.418], [9.193, 7.455, 5.017], [4.584, 3.206, 0.745], [0.676, 1.853, 2.922], [2.803, 3.391, 4.157], [3.701, 2.973, 6.761]]}}, "run_times": ["melt and quench on the learned potential PET-MAD-S 1.6 (with VASP's single points, to correct its pressure), 6 runs (98 to 103 atoms): 2,824 to 9,657 s each on 4 vCPUs (AMD EPYC, Intel Xeon).", "r²SCAN+rVV10 relaxation in VASP, 6 runs (98 to 103 atoms): 341 to 886 s each on 16 vCPUs (AMD EPYC).", "r²SCAN response to a field in VASP, 4 runs (98 to 103 atoms): 774 to 2,911 s each on 16 vCPUs (AMD EPYC, Intel Xeon).", "r²SCAN+rVV10 force constants in VASP, 4 runs (98 to 103 atoms): 559 to 1,352 s each on 16 vCPUs (AMD EPYC).", "r²SCAN+rVV10 elastic constants in VASP, 6 runs (98 to 103 atoms): 927 to 2,532 s each on 16 vCPUs (AMD EPYC, Intel Xeon).", "HSE06 levels in VASP, 4 runs (98 to 103 atoms): 133 to 213 s each on 16 vCPUs (AMD EPYC, Intel Xeon).", "r²SCAN optical spectrum in VASP, 4 runs (98 to 103 atoms): 482 to 1,014 s each on 16 vCPUs (AMD EPYC, Intel Xeon)."]}